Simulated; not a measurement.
{"formula": "HoMnO3", "space_group": "P6_3cm", "property": "the thermal expansion, the Grüneisen parameter, and the volume and bulk modulus when warm", "method": {"name": "quasi-harmonic phonons, starting from the crystal as relaxed in r²SCAN+U (U = 1.7 eV on Mn)", "program": "The DFT code; the learned potential PET-OMat", "settings": {"functional": "PBEsol", "axes": false}, "run_in": "PBEsol", "by_quantity": ["bulk modulus: PBEsol, Reuss's bound at 300 K, on the crystal relaxed again in that", "Grüneisen parameter: PBEsol, quasi-harmonic to first order, at 300 K, on the crystal relaxed again in that", "heat capacity: PBEsol, quasi-harmonic to first order, at constant pressure, with the electrons' part, if any, at 300 K, on the crystal relaxed again in that", "linear thermal expansion: PBEsol, quasi-harmonic to first order, at 300 K, on the crystal relaxed again in that; a mean over directions", "mean linear thermal expansion: PBEsol, quasi-harmonic to first order, on the crystal relaxed again in that; a mean over directions"], "in_general": "Phonons at a few wavevectors are calculated with the crystal pulled and pushed, after relaxing it in the chosen functional. Grüneisen's relation gives the expansion, at the volume of 0 K. Further anharmonicity and magnetic disorder are left out. For 50 simple crystals at 300 K, PBEsol and r²SCAN were typically 5–10% off measurement, and one time in ten a quarter off (Adachi, 2009; Corruccini and Gniewek, 1961; others). The DFT code gives the forces and stresses. Our own scripts take the compliance and the phonons by finite differences, and sum over the modes. Learned potentials, on structures that they relaxed, usually guide the choice of wavevectors and swelling.", "caveats": ["Learned potentials only chose its wavevectors and screened its stability.", "This first-order formula was chosen here over the full quasi-harmonic one because it matched measured expansions better, and this crystal may have been among those compared.", "Our PAW files hold the 4f electrons of Ho in the core, as those of a trivalent ion, so its 4f moments and levels are left out unless a method treats that shell by name."]}, "values": {"mean_linear_thermal_expansion_at_300_K_by_PBEsol_in_10⁻⁶/K": 8.5, "mean_linear_thermal_expansion_from_300_to_1000_K_by_PBEsol_in_10⁻⁶/K": 9.8, "mean_Grüneisen_parameter_at_300_K_by_PBEsol": 1.51, "thermal_pressure_coefficient_at_300_K_by_PBEsol_in_MPa/K": 4.14, "Reuss_bulk_modulus_at_300_K_by_PBEsol_in_GPa": "160.0 (and 166.6 at 0 K without vibrations)", "heat_capacity_at_constant_pressure_at_300_K_by_PBEsol_in_J/(K·mol_of_atoms)": 20.1, "volume_at_300_K_with_vibrations_by_PBEsol_in_Å³_per_atom": "12.07 (and 11.93 without them)", "mean_linear_thermal_expansion_at_300_K_in_the_full_quasi-harmonic_approximation_by_PBEsol_in_10⁻⁶/K": 8.8, "share_of_the_positive_part_of_the_expansion_at_300_K_that_modes_with_a_negative_Grüneisen_parameter_cancel_by_PBEsol_in_%": 0}, "structure": {"cell": {"a": 6.103, "c": 11.412}, "sites": [["Ho", "2a", 0, 0, 0], ["Ho", "4b", "1/3", "2/3", 0.0455], ["Mn", "6c", 0.3336, 0, 0.2759], ["O", "2a", 0, 0, 0.3001], ["O", "4b", "1/3", "2/3", 0.2553], ["O", "6c", 0.3054, 0, 0.1122], ["O", "6c", 0.3606, 0, 0.4394]], "relaxed_in": "r²SCAN+U (U = 1.7 eV on Mn)", "starting_structure": "a measured one from the Crystallography Open Database"}, "notes_on_the_results": {"notes": ["Thermal expansion, quasi-harmonic to first order, in the DFT code with PBEsol, after relaxing the crystal again in that method, to 11.93 Å³ per atom. Its largest moment there is 2.99 μB, where r²SCAN+U gave 3.27. The phonons are frozen waves at one special wavevector, in a supercell of 60 atoms, with the crystal pulled and pushed by up to 0.8%. The wavevectors were chosen by the learned potential PET-OMat, which gives 8.0 × 10⁻⁶/K for the mean coefficient, on a structure that the potential relaxed and DFT didn't. In our tests on smaller cells such a set typically missed a denser one's mean coefficient by 1%, and one time in ten by 4%.", "At 300 K the mean linear coefficient is 8.5 × 10⁻⁶/K. The mean coefficient is 3.3 at 100 K, 6.8 at 200 K, 9.3 at 400 K, 9.7 at 500 K, 10.1 at 700 K, 10.3 at 1000 K and 10.4 at 1300 K, and averages 9.8 from 300 to 1000 K. The modes and the stiffness are kept as at 0 K, so a real crystal's coefficient usually rises further when hot.", "At 300 K the coefficient is the mean Grüneisen parameter, 1.51, times the heat capacity, 2.74 J/(K cm³), over three times the bulk modulus, 162.4 GPa by Reuss's bound, all at the volume that zero-point motion gives at 0 K. The first two multiply to the thermal pressure coefficient, by which the pressure rises at fixed volume: 4.14 MPa/K. The full quasi-harmonic approximation, which lets the crystal soften as it swells and here, as a simplification, takes each frequency as a straight line in the strain, gives 8.8 × 10⁻⁶/K, and in insulators tends to overshoot.", "The lowest third of the modes, at 139 cm⁻¹ on average and with 55% of their kinetic energy on Ho, have a Grüneisen parameter of 1.37, and add 3.1 × 10⁻⁶/K to the mean coefficient. For the middle third (331 cm⁻¹, 81% on O) those are 1.92 and 3.7, and for the highest (517 cm⁻¹, 92% on O) 1.18 and 1.7. In our test, a finer set of wavevectors typically moved such a parameter by under 0.1, but by up to 0.4, and a frequency by up to 6%. No mode at these wavevectors has a negative Grüneisen parameter.", "Zero-point motion changes the static crystal's volume by +0.72%, and warming to 300 K by a further +0.43%, which makes 12.07 Å³ per atom. That takes the bulk modulus from the static crystal's 166.6 GPa to 160.0. The heat capacity at 300 K is 19.8 J/(K·mol of atoms) at constant volume, and 20.1 at constant pressure.", "The calculated modes' frequencies follow, in cm⁻¹ at the volume of 0 K, with each one's Grüneisen parameter under an even pressure in brackets. At L: 2 × 83 (1.08), 2 × 86 (0.77), 2 × 86 (0.56), 2 × 98 (0.63), 2 × 101 (0.62), 2 × 103 (1.22), 2 × 127 (2.50), 2 × 137 (2.23), 2 × 147 (1.82), 2 × 148 (1.41), 2 × 156 (1.51), 2 × 187 (1.30), 2 × 199 (1.70), 2 × 205 (1.57), 2 × 225 (1.73), 2 × 241 (1.54), 2 × 251 (1.54), 2 × 272 (1.49), 2 × 292 (3.24), 2 × 302 (2.97), 2 × 312 (2.99), 4 × 334 (1.77), 2 × 348 (1.73), 2 × 353 (1.62), 2 × 367 (1.87), 2 × 377 (1.46), 2 × 388 (1.48), 2 × 399 (1.77), 2 × 402 (1.45), 2 × 409 (1.07), 2 × 419 (1.36), 2 × 430 (1.26), 2 × 439 (1.29), 2 × 441 (1.28), 2 × 451 (1.17), 2 × 474 (1.12), 2 × 485 (1.15), 2 × 505 (1.09), 2 × 591 (1.16), 2 × 593 (1.19), 2 × 598 (1.19), 2 × 620 (1.12), 2 × 652 (1.06), 2 × 653 (1.06).", "In DFT the crystal is stable at the wavevectors that were calculated, near the volume that zero-point motion gives it, and hasn't been tested elsewhere. It is stable throughout the zone in the learned potential PET-OMat, on a structure that the potential relaxed and DFT didn't. Left out are defects, melting and other changes of phase, and any anharmonicity beyond the modes' shift with strain. The spins keep their order at 0 K, so what its loss does to the volume, which makes Invar and other magnets shrink, is left out too."], "on_the_method": {"caveats": ["The wavevectors were chosen by the learned potential PET-OMat, which gives 8.0 × 10⁻⁶/K for the mean coefficient, on a structure that the potential relaxed and DFT didn't. In our tests on smaller cells such a set typically missed a denser one's mean coefficient by 1%, and one time in ten by 4%.", "For the middle third (331 cm⁻¹, 81% on O) those are 1.92 and 3.7, and for the highest (517 cm⁻¹, 92% on O) 1.18 and 1.7. In our test, a finer set of wavevectors typically moved such a parameter by under 0.1, but by up to 0.4, and a frequency by up to 6%.", "Its ground state is ferrimagnetic by opposed spins, unequal in size or number, on sites that are all alike in the starting structure."]}}, "run_times": {"this_calculation": ["PBEsol single point (30 atoms, 32 k-points, spin-polarised): 47 s on 4 vCPUs (AMD EPYC).", "PBEsol single point, 110 runs (spin-polarised): from 26 s (30 atoms, 108 k-points) to 16 min (60 atoms, 84 k-points) on 16 vCPUs, summing to 10 h.", "PBEsol relaxation (30 atoms, 75 k-points, spin-polarised, 8 steps): 4.1 min on 16 vCPUs (Intel Xeon).", "The learned potential PET-OMat, relaxation, and quasi-harmonic phonons in supercells (30-atom unit cell): 4.8 min on 4 vCPUs (AMD EPYC).", "Together these used 161 vCPU-hours."]}}